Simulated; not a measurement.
{"formula": "Am4NiCu3", "space_group": "Pm", "property": "Bader charges", "method": {"name": "r²SCAN, with Bader's analysis of the density", "program": "our DFT code", "known_error": "In our tests on over 100 crystals, our DFT code's and VASP's mean charges of an element differed by 0.01 e in the median, and by about 0.3 e at most, in perchlorates, where our DFT code's match a calculation with all the electrons."}, "notes": ["A Bader charge is not an oxidation state: in a salt it's usually smaller, and in an alloy it also counts how the atoms share the space.", "Our own script averages the atoms' charges, and gives any maximum of the density on a bond between two like atoms of a non-metal or metalloid to those atoms.", "Electrons between the atoms, as in an electride, count as an atom's unless the density has a maximum there.", "The values leave out spin–orbit coupling.", "The remaining notes are on the crystal's structure and ground state.", "Nearly all the compounds of Am from which the hull is built are copies of like elements' compounds, so a missing competing phase is likelier than usual.", "A partly filled 5f shell has several states in r²SCAN, and a calculation can end in one that is up to 0.1 eV per atom above the lowest, with another gap and another ranking of the magnetic orders. In our tests, r²SCAN's volumes for metals with moments on americium ran from 4 to 15% too large. In our tests against measurement, r²SCAN bound trivalent americium too weakly, by about 0.8 eV for each Am atom, and tetravalent by 0.4. So it can make americium divalent where it really isn't.", "The ground state's moments on americium are the spins alone, without the orbital moments that spin–orbit coupling brings. In trivalent americium, the usual kind, the orbital moment cancels the spin, so americium may really have no moment.", "DFT can miss strong correlation in the 5f bands of americium, so the real states at the Fermi level may be quite different.", "r²SCAN can give a metal moments that are too large, or that the real one lacks, and can choose the wrong order."], "caution": "The crystal's structure or ground state is in some doubt; see the notes after the results.", "values": {"mean_charges_e": {"Am": 0.87, "Ni": -0.99, "Cu": -0.83}, "mean_basin_volumes_Å3": {"Am": 25.1, "Ni": 19.8, "Cu": 19.8}}, "structure": {"cell": {"a": 5.719, "b": 4.125, "c": 7.611, "beta": 90.96}, "sites": [["Am", "1a", 0, 0, 0], ["Am", "1a", 0.2683, 0, 0.4939], ["Am", "1b", 0.504, 0.5, 0.8584], ["Am", "1b", 0.7598, 0.5, 0.3406], ["Ni", "1a", 0.4887, 0, 0.1398], ["Cu", "1a", 0.7763, 0, 0.6383], ["Cu", "1b", 0.273, 0.5, 0.205], ["Cu", "1b", 0.9913, 0.5, 0.7042]], "relaxed_in": "r²SCAN", "starting_structure": "a guess, made by putting other elements into another crystal's structure, with its cell estimated from like compounds, by learned potentials and a fit to DFT's volumes"}, "ground_state": {"method": "r²SCAN", "program": "our DFT code", "energy_above_hull_meV_per_atom": 19, "magnetic_order": "ferrimagnetic"}, "notes_on_the_results": {"notes": ["The remaining notes are on the crystal's structure and ground state.", "Spin–orbit coupling takes the ground state's density of states at the Fermi level from 0.78 to 1.19 per eV per atom. So large a change may come from a sharp peak, and is then unreliable."]}, "run_times": {"this_property": ["Our DFT code, r²SCAN single point with Bader charges (8 atoms, 504 k-points, spin-polarised): 2.8 min on 16 vCPUs (Intel Xeon)."]}}